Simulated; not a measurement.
{"formula": "Sc4HfAs5", "space_group": "Immm", "property": "orbital make-up of the electronic states", "method": {"name": "r²SCAN, with Löwdin's projections of the states", "program": "our DFT code", "known_error": "In our tests on 61 crystals, our DFT code and VASP agreed within 0.05 eV on a centre and 1 point on a share nine times in ten, but another choice of orbitals often changes a share by 10 to 60% of itself, and typically moves a centre by 0.1 eV, or by 0.3 for an early metal's d and 0.7 for a metal's p."}, "notes": ["Our DFT code projects the states on free atoms' orbitals, made orthogonal by Löwdin's method, and our own script averages over energy, so counts and shares are approximate.", "A shell's centre is the mean energy of the middle 80% of its filled states, over all its element's atoms, and its marks are the means around their 10% and 90% points. Its count includes its share of the bonds, so a formally empty shell has one too.", "Energies are from the Fermi level, and states are counted down to −17 eV. A shell may have gaps between its marks, so its centre is a mean and needn't be a level. Weight in a distant band can pull a mark far out, and the centre too.", "Densities of states are of both spins, and are converged to about 5%, except beside narrow peaks and in dips. Those at the Fermi level are averaged over about 0.1 eV, so beside a steep edge they take in its tail.", "The rest of the states lies in shells that aren't named, such as most elements' outer s, or in no orbital, as between the atoms. Most metals' empty p shells aren't projected on, so their neighbours' counts and shares take in part of that weight.", "The d shell of Sc is wide enough to take in part of the neighbours' states, so its weight in the filled states and at the Fermi level can be too high.", "These states are calculated without spin–orbit coupling, which would split Hf 5d."], "structure": {"cell": {"a": 3.853, "b": 5.448, "c": 19.295}, "sites": [["Sc", "4i", 0, 0, 0.2001], ["Sc", "4i", 0, 0, 0.3991], ["Hf", "2a", 0, 0, 0], ["As", "2d", 0.5, 0, 0.5], ["As", "4j", 0.5, 0, 0.099], ["As", "4j", 0.5, 0, 0.3]], "relaxed_in": "r²SCAN", "starting_structure": "a calculated one from the Alexandria database"}, "values": {"filled_shells": {"Sc 3d": {"electrons_per_atom": 1.8, "centre_eV": -2.93, "lower_mark_eV": null, "upper_mark_eV": -1.2}, "Hf 5d": {"electrons_per_atom": 2.9, "centre_eV": null, "lower_mark_eV": null, "upper_mark_eV": -1.2}, "As 4s": {"electrons_per_atom": 1.6, "centre_eV": -11.33, "lower_mark_eV": -12.1, "upper_mark_eV": -10.1}, "As 4p": {"electrons_per_atom": 4.0, "centre_eV": -3.27, "lower_mark_eV": -4.9, "upper_mark_eV": -1.8}}, "states_at_the_fermi_level_per_eV_per_atom": 0.2, "mean_states_per_eV_per_atom_in_ranges_from_the_fermi_level": {"−1.5 to 0 eV": 0.14, "−0.3 to 0 eV": 0.18, "0 to 0.3 eV": 0.22, "0 to 1.5 eV": 0.5}, "shares_at_the_fermi_level_percent": {"Sc 3d": 50, "Hf 5d": 25, "As 4p": 19, "the rest": 5}, "states_at_the_fermi_level_per_eV_per_atom_of_its_element": {"Sc 3d": 0.25, "Hf 5d": 0.5, "As 4s": 0.002, "As 4p": 0.076}}, "ground_state": {"method": "r²SCAN", "program": "our DFT code", "energy_above_hull_meV_per_atom": 3, "magnetic_order": "none"}, "notes_on_the_results": {"notes": ["Part of Hf 5d lies far down, among the s bands, which pull its lower mark down to −9.3 eV, and can pull its centre too, which comes out at −3.71 eV, so neither is given as a value.", "Part of Sc 3d lies far down, among the s bands, which pull its lower mark down to −7.9 eV, so that isn't given as a value.", "Within 1.5 eV of the Fermi level the density of states, per eV and atom and averaged over about 0.1 eV, is highest (0.93) at the upper end of that range. Within 1.5 eV of the Fermi level it is lowest (0.11) at −0.80 eV."]}, "run_times": {"this_property": ["Our DFT code, r²SCAN single point with density of states (10 atoms, 9×9×9 k-mesh, 17×17×17 k-mesh for the density of states): 69 s on 16 vCPUs (AMD EPYC)."]}}